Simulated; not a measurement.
{"series": "B as an interstitial at the interfaces of TiSi2 (C54)", "what_changes": "the other material or the faces that meet", "about": "These values are gathered from the members' own records, and the series may have further members that aren't given here. A pair of members is compared in the methods that have both. The methods disagree on it if two put it in opposite orders, each by more than any stated margin, and it's otherwise too close to tell if one is within that margin. Signs are counted likewise. A percentage is null where the mean size is within the margin. Agreement between methods doesn't show that they're right.", "quantities": [{"quantity": "segregation energy, in eV: the guest's lowest form at the interface less its lowest in the bulk, so negative where it's bound", "methods_and_checks": [{"for": ["coincidence interface of C54 TiSi2(001) with two sheets of graphene"], "about": "r²SCAN+rVV10 relaxations, from a learned potential's search, with the other methods as single points on those structures, scaled to their own lattices. They're at 0 K, with one guest in a small periodic cell. A guest is kept to its named sort of site, in the bulk too, though it may prefer another. In our tests on 6 cases at interfaces, twice the area moved the lowest segregation energy by 0.04 eV on average (8% of the mean size, and at most 0.11 eV), and the change in the work of separation by 0.07 eV on average (8% of the mean size, and at most 0.18 eV). Harder searches on other potentials found a form over 0.05 eV lower, in the bulk or at the interface, in none of 20 random cases, and on the faces in 4 of 20. None of those tests had a compound wire or SiO2. An added guest in a conducting compound has many forms. Too few measurements could be compared to pass or fail our segregation energies at interfaces. Against the only one, a loosely measured enthalpy at Al's interface with Al₂O₃, r²SCAN bound the guest too weakly, by 57% of the measured size."}, {"for": ["coincidence interface of C54 TiSi2(001) with Si-terminated 3C-SiC(111)", "metastable form of the coincidence interface of C54 TiSi2(001) with N-terminated wurtzite AlN(000-1)", "coincidence interface of C54 TiSi2(001) with N-terminated wurtzite AlN(000-1)", "metastable form of the coincidence interface of C54 TiSi2(001) with N-terminated TiN(111)", "coincidence interface of C54 TiSi2(001) with Ti-terminated TiN(111)", "coincidence interface of C54 TiSi2(001) with bcc Ta(110)", "coincidence interface of C54 TiSi2(001) with Ta-terminated WC-type TaN(0001)", "coincidence interface of C54 TiSi2(001) with N-terminated TiN(111)"], "about": "r²SCAN relaxations, from a learned potential's search, with the other methods as single points on those structures, scaled to their own lattices. They're at 0 K, with one guest in a small periodic cell. A guest is kept to its named sort of site, in the bulk too, though it may prefer another. In our tests on 6 cases at interfaces, twice the area moved the lowest segregation energy by 0.04 eV on average (8% of the mean size, and at most 0.11 eV), and the change in the work of separation by 0.07 eV on average (8% of the mean size, and at most 0.18 eV). Harder searches on other potentials found a form over 0.05 eV lower, in the bulk or at the interface, in none of 20 random cases, and on the faces in 4 of 20. None of those tests had a compound wire or SiO2. An added guest in a conducting compound has many forms. Too few measurements could be compared to pass or fail our segregation energies at interfaces. Against the only one, a loosely measured enthalpy at Al's interface with Al₂O₃, r²SCAN bound the guest too weakly, by 57% of the measured size."}, {"for": ["coincidence interface of C54 TiSi2(001) with hcp Co(0001)"], "about": "A guest is kept to its named sort of site, in the bulk too, though it may prefer another. In our tests on 6 cases at interfaces, twice the area moved the lowest segregation energy by 0.04 eV on average (8% of the mean size, and at most 0.11 eV), and the change in the work of separation by 0.07 eV on average (8% of the mean size, and at most 0.18 eV). Harder searches on other potentials found a form over 0.05 eV lower, in the bulk or at the interface, in none of 20 random cases, and on the faces in 4 of 20. None of those tests had a compound wire or SiO2. An added guest in a conducting compound has many forms. Too few measurements could be compared to pass or fail our segregation energies at interfaces. Against the only one, a loosely measured enthalpy at Al's interface with Al₂O₃, r²SCAN bound the guest too weakly, by 57% of the measured size."}], "members": [{"member": "coincidence interface of C54 TiSi2(001) with two sheets of graphene", "r²SCAN+rVV10": -0.22, "rev-vdW-DF2": -0.27, "RPBE+D4": -0.07}, {"member": "coincidence interface of C54 TiSi2(001) with Si-terminated 3C-SiC(111)"}, {"member": "metastable form of the coincidence interface of C54 TiSi2(001) with N-terminated wurtzite AlN(000-1)", "note": "The clean interface is only metastable. ", "r²SCAN": -1.11, "PBEsol": -1.07, "RPBE": -1.01}, {"member": "coincidence interface of C54 TiSi2(001) with N-terminated wurtzite AlN(000-1)", "r²SCAN": -1.97, "PBEsol": -1.78, "RPBE": -1.81}, {"member": "metastable form of the coincidence interface of C54 TiSi2(001) with N-terminated TiN(111)", "note": "The clean interface is only metastable. ", "PBEsol": -0.94, "RPBE": -1.0}, {"member": "coincidence interface of C54 TiSi2(001) with Ti-terminated TiN(111)", "note": "In r²SCAN, at the interface, the final single point has forces of up to 0.46 eV/Å, so the form may lie somewhat lower. In r²SCAN, PBEsol and RPBE, at the interface, the cell without the guest is magnetic, which may be an artefact.", "r²SCAN": -1.21, "PBEsol": -1.16, "RPBE": -1.14}, {"member": "coincidence interface of C54 TiSi2(001) with bcc Ta(110)", "r²SCAN": -1.01, "PBEsol": -1.13}, {"member": "coincidence interface of C54 TiSi2(001) with Ta-terminated WC-type TaN(0001)", "note": "In r²SCAN, at the interface, the cell without the guest is magnetic, which may be an artefact.", "r²SCAN": -1.02, "PBEsol": -1.03, "RPBE": -1.06}, {"member": "coincidence interface of C54 TiSi2(001) with N-terminated TiN(111)", "r²SCAN": -0.77, "PBEsol": -0.75, "RPBE": -0.74}, {"member": "coincidence interface of C54 TiSi2(001) with hcp Co(0001)"}]}, {"quantity": "change in the ideal work of separation, in eV for each guest, when the interface is parted into two free faces, with the guest on the face of the wire", "methods_and_checks": [{"for": ["coincidence interface of C54 TiSi2(001) with Si-terminated 3C-SiC(111)", "metastable form of the coincidence interface of C54 TiSi2(001) with N-terminated wurtzite AlN(000-1)", "coincidence interface of C54 TiSi2(001) with N-terminated wurtzite AlN(000-1)", "metastable form of the coincidence interface of C54 TiSi2(001) with N-terminated TiN(111)", "coincidence interface of C54 TiSi2(001) with Ti-terminated TiN(111)", "coincidence interface of C54 TiSi2(001) with bcc Ta(110)", "coincidence interface of C54 TiSi2(001) with Ta-terminated WC-type TaN(0001)", "coincidence interface of C54 TiSi2(001) with N-terminated TiN(111)"], "about": "r²SCAN relaxations, from a learned potential's search, with the other methods as single points on those structures, scaled to their own lattices. They're at 0 K, with one guest in a small periodic cell. A guest is kept to its named sort of site, in the bulk too, though it may prefer another. In our tests on 6 cases at interfaces, twice the area moved the lowest segregation energy by 0.04 eV on average (8% of the mean size, and at most 0.11 eV), and the change in the work of separation by 0.07 eV on average (8% of the mean size, and at most 0.18 eV). Harder searches on other potentials found a form over 0.05 eV lower, in the bulk or at the interface, in none of 20 random cases, and on the faces in 4 of 20. None of those tests had a compound wire or SiO2. An added guest in a conducting compound has many forms. This sort missed its lab check, of the sign of a guest's effect on adhesion. With the guest in the lowest form that counted on either face, r²SCAN (in some cases r²SCAN+rVV10) had the right sign in 12 of 13 cases where it lowers a measured adhesion, and in 6 of 11 where it raises one (3 of 11 before we found values on oxides' faces unsound, and stopped counting them). With the guest kept on the wire's face those were 9 of 13 and 9 of 11. Most of the measurements are loose, and a bare face can be far more reactive than a real one."}, {"for": ["coincidence interface of C54 TiSi2(001) with hcp Co(0001)"], "about": "A guest is kept to its named sort of site, in the bulk too, though it may prefer another. In our tests on 6 cases at interfaces, twice the area moved the lowest segregation energy by 0.04 eV on average (8% of the mean size, and at most 0.11 eV), and the change in the work of separation by 0.07 eV on average (8% of the mean size, and at most 0.18 eV). Harder searches on other potentials found a form over 0.05 eV lower, in the bulk or at the interface, in none of 20 random cases, and on the faces in 4 of 20. None of those tests had a compound wire or SiO2. An added guest in a conducting compound has many forms. This sort missed its lab check, of the sign of a guest's effect on adhesion. With the guest in the lowest form that counted on either face, r²SCAN (in some cases r²SCAN+rVV10) had the right sign in 12 of 13 cases where it lowers a measured adhesion, and in 6 of 11 where it raises one (3 of 11 before we found values on oxides' faces unsound, and stopped counting them). With the guest kept on the wire's face those were 9 of 13 and 9 of 11. Most of the measurements are loose, and a bare face can be far more reactive than a real one."}], "members": [{"member": "coincidence interface of C54 TiSi2(001) with Si-terminated 3C-SiC(111)", "note": "A form that counts on the faces moves three or more of the host's atoms by over 0.6 Å in this narrow cell, so its energy may depend on the coverage. A form on the faces that relaxed about 0.1 eV lower isn't counted, since in it the guest has sunk into the other material, or displaced one of its atoms. In r²SCAN, PBEsol and RPBE, on the faces, the cell without the guest is magnetic, and the guest can change its moments. "}, {"member": "metastable form of the coincidence interface of C54 TiSi2(001) with N-terminated wurtzite AlN(000-1)", "note": "The clean interface is only metastable. In r²SCAN, PBEsol and RPBE, on the faces, the cell without the guest is magnetic, and the guest can change its moments. In r²SCAN, on the faces, the final single point has forces of up to 0.32 eV/Å, so the form may lie somewhat lower. The clean TiSi2 parts more easily within itself, so this isn't where the joint would break, and its own atoms may also gain by staying on the other face. So its faces are metastable, and the value of a guest that disturbs them is unsure by up to about 0.4 eV. ", "r²SCAN": -0.08, "PBEsol": -0.03, "RPBE": -0.17}, {"member": "coincidence interface of C54 TiSi2(001) with N-terminated wurtzite AlN(000-1)", "note": "Relaxed again without the guest, the host of the form on the TiSi2 ends in another form, 0.15 eV below the clean parted cell in r²SCAN. The guest's energies there count from that host. If it takes that form only once the guest has gone, they're too high by as much. In r²SCAN, PBEsol and RPBE, on the faces, the cell without the guest is magnetic, and the guest can change its moments. In r²SCAN, on the faces, the final single point has forces of up to 0.31 eV/Å, so the form may lie somewhat lower. The clean TiSi2 parts more easily within itself, so this isn't where the joint would break, and its own atoms may also gain by staying on the other face. So its faces are metastable, and the value of a guest that disturbs them is unsure by up to about 1.1 eV. ", "r²SCAN": 0.87, "PBEsol": 0.67, "RPBE": 0.69}, {"member": "metastable form of the coincidence interface of C54 TiSi2(001) with N-terminated TiN(111)", "note": "The clean interface is only metastable. Relaxed again without the guest, the host of the form on the TiSi2 ends in another form, 0.69 eV below the clean parted cell in r²SCAN. The guest's energies there count from that host. If it takes that form only once the guest has gone, they're too high by as much. A form that counts on the faces moves three or more of the host's atoms by over 0.6 Å in this narrow cell, so its energy may depend on the coverage. In r²SCAN and RPBE, on the faces, the cell without the guest is magnetic, which may be an artefact. The clean TiSi2 parts more easily within itself, so this isn't where the joint would break, and its own atoms may also gain by staying on the other face. So its faces are metastable, and the value of a guest that disturbs them is unsure by up to about 1.8 eV.", "PBEsol": -0.51, "RPBE": -0.28}, {"member": "coincidence interface of C54 TiSi2(001) with Ti-terminated TiN(111)", "note": "In r²SCAN, at the interface, the final single point has forces of up to 0.46 eV/Å, so the form may lie somewhat lower. In r²SCAN, PBEsol and RPBE, at the interface, the cell without the guest is magnetic, which may be an artefact. In r²SCAN, PBEsol and RPBE, on the faces, the cell without the guest is magnetic, and the guest can change its moments. The clean TiSi2 parts more easily within itself, so this isn't where the joint would break, and its own atoms may also gain by staying on the other face.", "r²SCAN": 0.09, "RPBE": 0.11}, {"member": "coincidence interface of C54 TiSi2(001) with bcc Ta(110)", "note": "The clean TiSi2 parts more easily within itself, so this isn't where the joint would break, and its own atoms may also gain by staying on the other face.", "r²SCAN": 0.24, "PBEsol": 0.52}, {"member": "coincidence interface of C54 TiSi2(001) with Ta-terminated WC-type TaN(0001)", "note": "In r²SCAN, at the interface, the cell without the guest is magnetic, which may be an artefact. In r²SCAN, on the faces, the cell without the guest is magnetic, which may be an artefact. The clean TiSi2 parts more easily within itself, so this isn't where the joint would break, and its own atoms may also gain by staying on the other face.", "r²SCAN": -0.1, "PBEsol": 0.19, "RPBE": 0.03}, {"member": "coincidence interface of C54 TiSi2(001) with N-terminated TiN(111)", "note": "A form that counts on the faces moves three or more of the host's atoms by over 0.6 Å in this narrow cell, so its energy may depend on the coverage. In r²SCAN and RPBE, on the faces, the cell without the guest is magnetic, which may be an artefact. The clean TiSi2 parts more easily within itself, so this isn't where the joint would break, and its own atoms may also gain by staying on the other face. So its faces are metastable, and the value of a guest that disturbs them is unsure by up to about 3.9 eV.", "r²SCAN": -0.17, "PBEsol": -0.08, "RPBE": -0.18}, {"member": "coincidence interface of C54 TiSi2(001) with hcp Co(0001)"}]}, {"quantity": "change in the ideal work of separation, in eV for each guest, when the interface is parted into two free faces, with the guest on the face of the other material", "methods_and_checks": [{"for": ["coincidence interface of C54 TiSi2(001) with Si-terminated 3C-SiC(111)", "metastable form of the coincidence interface of C54 TiSi2(001) with N-terminated wurtzite AlN(000-1)", "coincidence interface of C54 TiSi2(001) with N-terminated wurtzite AlN(000-1)", "metastable form of the coincidence interface of C54 TiSi2(001) with N-terminated TiN(111)", "coincidence interface of C54 TiSi2(001) with Ti-terminated TiN(111)", "coincidence interface of C54 TiSi2(001) with bcc Ta(110)", "coincidence interface of C54 TiSi2(001) with Ta-terminated WC-type TaN(0001)", "coincidence interface of C54 TiSi2(001) with N-terminated TiN(111)"], "about": "r²SCAN relaxations, from a learned potential's search, with the other methods as single points on those structures, scaled to their own lattices. They're at 0 K, with one guest in a small periodic cell. A guest is kept to its named sort of site, in the bulk too, though it may prefer another. In our tests on 6 cases at interfaces, twice the area moved the lowest segregation energy by 0.04 eV on average (8% of the mean size, and at most 0.11 eV), and the change in the work of separation by 0.07 eV on average (8% of the mean size, and at most 0.18 eV). Harder searches on other potentials found a form over 0.05 eV lower, in the bulk or at the interface, in none of 20 random cases, and on the faces in 4 of 20. None of those tests had a compound wire or SiO2. An added guest in a conducting compound has many forms. This sort missed its lab check, of the sign of a guest's effect on adhesion. With the guest in the lowest form that counted on either face, r²SCAN (in some cases r²SCAN+rVV10) had the right sign in 12 of 13 cases where it lowers a measured adhesion, and in 6 of 11 where it raises one (3 of 11 before we found values on oxides' faces unsound, and stopped counting them). With the guest kept on the wire's face those were 9 of 13 and 9 of 11. Most of the measurements are loose, and a bare face can be far more reactive than a real one."}, {"for": ["coincidence interface of C54 TiSi2(001) with hcp Co(0001)"], "about": "A guest is kept to its named sort of site, in the bulk too, though it may prefer another. In our tests on 6 cases at interfaces, twice the area moved the lowest segregation energy by 0.04 eV on average (8% of the mean size, and at most 0.11 eV), and the change in the work of separation by 0.07 eV on average (8% of the mean size, and at most 0.18 eV). Harder searches on other potentials found a form over 0.05 eV lower, in the bulk or at the interface, in none of 20 random cases, and on the faces in 4 of 20. None of those tests had a compound wire or SiO2. An added guest in a conducting compound has many forms. This sort missed its lab check, of the sign of a guest's effect on adhesion. With the guest in the lowest form that counted on either face, r²SCAN (in some cases r²SCAN+rVV10) had the right sign in 12 of 13 cases where it lowers a measured adhesion, and in 6 of 11 where it raises one (3 of 11 before we found values on oxides' faces unsound, and stopped counting them). With the guest kept on the wire's face those were 9 of 13 and 9 of 11. Most of the measurements are loose, and a bare face can be far more reactive than a real one."}], "members": [{"member": "coincidence interface of C54 TiSi2(001) with Si-terminated 3C-SiC(111)", "note": "A form that counts on the faces moves three or more of the host's atoms by over 0.6 Å in this narrow cell, so its energy may depend on the coverage. A form on the faces that relaxed about 0.1 eV lower isn't counted, since in it the guest has sunk into the other material, or displaced one of its atoms. In r²SCAN, PBEsol and RPBE, on the faces, the cell without the guest is magnetic, and the guest can change its moments. "}, {"member": "metastable form of the coincidence interface of C54 TiSi2(001) with N-terminated wurtzite AlN(000-1)", "note": "The clean interface is only metastable. In r²SCAN, PBEsol and RPBE, on the faces, the cell without the guest is magnetic, and the guest can change its moments. In r²SCAN, on the faces, the final single point has forces of up to 0.32 eV/Å, so the form may lie somewhat lower. The clean TiSi2 parts more easily within itself, so this isn't where the joint would break, and its own atoms may also gain by staying on the other face. So its faces are metastable, and the value of a guest that disturbs them is unsure by up to about 0.4 eV. ", "r²SCAN": -2.73, "PBEsol": -3.3, "RPBE": -2.77}, {"member": "coincidence interface of C54 TiSi2(001) with N-terminated wurtzite AlN(000-1)", "note": "Relaxed again without the guest, the host of the form on the TiSi2 ends in another form, 0.15 eV below the clean parted cell in r²SCAN. The guest's energies there count from that host. If it takes that form only once the guest has gone, they're too high by as much. In r²SCAN, PBEsol and RPBE, on the faces, the cell without the guest is magnetic, and the guest can change its moments. In r²SCAN, on the faces, the final single point has forces of up to 0.31 eV/Å, so the form may lie somewhat lower. The clean TiSi2 parts more easily within itself, so this isn't where the joint would break, and its own atoms may also gain by staying on the other face. So its faces are metastable, and the value of a guest that disturbs them is unsure by up to about 1.1 eV. ", "r²SCAN": -1.87, "PBEsol": -2.58, "RPBE": -1.98}, {"member": "metastable form of the coincidence interface of C54 TiSi2(001) with N-terminated TiN(111)", "note": "The clean interface is only metastable. Relaxed again without the guest, the host of the form on the TiSi2 ends in another form, 0.69 eV below the clean parted cell in r²SCAN. The guest's energies there count from that host. If it takes that form only once the guest has gone, they're too high by as much. A form that counts on the faces moves three or more of the host's atoms by over 0.6 Å in this narrow cell, so its energy may depend on the coverage. In r²SCAN and RPBE, on the faces, the cell without the guest is magnetic, which may be an artefact. The clean TiSi2 parts more easily within itself, so this isn't where the joint would break, and its own atoms may also gain by staying on the other face. So its faces are metastable, and the value of a guest that disturbs them is unsure by up to about 1.8 eV.", "r²SCAN": -2.24, "PBEsol": -2.9, "RPBE": -2.18}, {"member": "coincidence interface of C54 TiSi2(001) with Ti-terminated TiN(111)", "note": "In r²SCAN, at the interface, the final single point has forces of up to 0.46 eV/Å, so the form may lie somewhat lower. In r²SCAN, PBEsol and RPBE, at the interface, the cell without the guest is magnetic, which may be an artefact. In r²SCAN, PBEsol and RPBE, on the faces, the cell without the guest is magnetic, and the guest can change its moments. The clean TiSi2 parts more easily within itself, so this isn't where the joint would break, and its own atoms may also gain by staying on the other face.", "r²SCAN": 1.3, "PBEsol": 1.29, "RPBE": 1.13}, {"member": "coincidence interface of C54 TiSi2(001) with bcc Ta(110)", "note": "The clean TiSi2 parts more easily within itself, so this isn't where the joint would break, and its own atoms may also gain by staying on the other face.", "r²SCAN": -0.07, "PBEsol": 0.24, "RPBE": -0.03}, {"member": "coincidence interface of C54 TiSi2(001) with Ta-terminated WC-type TaN(0001)", "note": "In r²SCAN, at the interface, the cell without the guest is magnetic, which may be an artefact. In r²SCAN, on the faces, the cell without the guest is magnetic, which may be an artefact. The clean TiSi2 parts more easily within itself, so this isn't where the joint would break, and its own atoms may also gain by staying on the other face.", "r²SCAN": 0.45, "PBEsol": 0.91}, {"member": "coincidence interface of C54 TiSi2(001) with N-terminated TiN(111)", "note": "A form that counts on the faces moves three or more of the host's atoms by over 0.6 Å in this narrow cell, so its energy may depend on the coverage. In r²SCAN and RPBE, on the faces, the cell without the guest is magnetic, which may be an artefact. The clean TiSi2 parts more easily within itself, so this isn't where the joint would break, and its own atoms may also gain by staying on the other face. So its faces are metastable, and the value of a guest that disturbs them is unsure by up to about 3.9 eV.", "r²SCAN": -2.55, "PBEsol": -3.05, "RPBE": -2.4}, {"member": "coincidence interface of C54 TiSi2(001) with hcp Co(0001)"}]}]}